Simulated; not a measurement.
{"formula": "Rb2GeF6", "space_group": "Fm-3m", "property": "band gap", "method": {"name": "HSE06, without phonons or spin–orbit coupling, but for the values that name the coupling", "program": "dft"}, "values": {"band_gap_eV": 8.76, "gap_type": "direct", "valence_top_at": "Γ", "conduction_bottom_at": "Γ", "least_direct_gap_eV": 8.76, "band_gap_with_spin_orbit_eV": 8.75}, "structure": {"cell": {"a": 8.508}, "sites": [["Rb", "8c", 0.25, 0.25, 0.25], ["Ge", "4a", 0, 0, 0], ["F", "24e", 0.2122, 0, 0]], "relaxed_in": "r²SCAN", "starting_structure": "a calculated one from the Materials Project"}, "ground_state": {"method": "r²SCAN", "program": "dft", "energy_above_hull_meV_per_atom": 0, "band_gap_eV": 7.34, "magnetic_order": "none"}, "notes_on_the_results": {"notes": ["The gap with spin–orbit coupling is HSE06's, less the 0.01 eV that the coupling takes from the gap in r²SCAN on this structure."], "on_the_method": {"known_error": "In our tests on 19 halides to which it gave over 6 eV, HSE06 was 2 eV narrower than the measured gap on average."}}, "run_times": {"this_property": ["HSE06 single point with band energies (9 atoms, 3×3×3 k-mesh, bands at 3 k-points): 8 s on 16 vCPUs (AMD EPYC).", "r²SCAN+SOC single point with band energies (9 atoms, 4×4×4 k-mesh, with a search for the band edges over many further k-points): 5 s on 16 vCPUs (AMD EPYC).", "Together these used 3.5 vCPU-minutes.", "Of these, the runs added for a study of the band edges with spin–orbit coupling (methods run: r²SCAN+SOC) used 80 vCPU-seconds.", "A calculation may also rest on runs that weren't added for it."]}}